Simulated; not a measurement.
{"formula": "Rb2Ca3Br8", "space_group": "C2/m", "property": "band gap", "method": {"name": "HSE06, without phonons or spin–orbit coupling, but for the values that name the coupling", "program": "dft"}, "notes": ["Coordinates of k are in the reciprocal axes of the conventional cell."], "structure": {"cell": {"a": 16.316, "b": 8.558, "c": 7.377, "beta": 108.25}, "sites": [["Rb", "4i", 0.2649, 0, 0.8333], ["Ca", "2a", 0, 0, 0], ["Ca", "4h", 0, 0.2592, 0.5], ["Br", "4i", 0.1012, 0, 0.4039], ["Br", "4i", 0.3867, 0, 0.5426], ["Br", "8j", 0.103, 0.2322, 0.8949]], "relaxed_in": "r²SCAN+rVV10", "starting_structure": "a calculated one from the Alexandria database"}, "values": {"band_gap_eV": 5.77, "gap_type": "indirect", "valence_top_at": "zone-boundary point k = (0.5, 0.5, −0.5)", "conduction_bottom_at": "Γ", "least_direct_gap_eV": 5.87, "least_direct_gap_at": "Γ", "band_gap_with_spin_orbit_eV": 5.72}, "ground_state": {"method": "r²SCAN+rVV10", "program": "dft", "energy_above_hull_meV_per_atom": 30, "band_gap_eV": 5.13, "magnetic_order": "none"}, "notes_on_the_results": {"notes": ["The gap with spin–orbit coupling is HSE06's, less the 0.05 eV that the coupling takes from the gap in r²SCAN on this structure."], "on_the_method": {"known_error": "In our tests on ten ionic halides to which it gave 4 to 6 eV, HSE06 was 1.1 to 2.6 eV narrower than the measured band gap."}}, "run_times": {"this_property": ["HSE06 single point with band energies (13 atoms, 15 k-points, bands at 6 k-points): 15 s on 16 vCPUs (AMD EPYC).", "r²SCAN single point, 2 runs (13 atoms): 7 s (24 k-points) and 21 s (84 k-points) on 4 vCPUs.", "r²SCAN single point with band energies (13 atoms, 24 k-points, bands at 65 k-points): 11 s on 16 vCPUs (AMD EPYC).", "r²SCAN single point with band energies (13 atoms, 24 k-points, bands at 27 k-points): 16 s on 4 vCPUs (AMD EPYC).", "r²SCAN+SOC single point with band energies (13 atoms, 24 k-points, with a search for the band edges over many further k-points): 25 s on 16 vCPUs (AMD EPYC).", "Together these used 17 vCPU-minutes.", "Of these, the runs added for a study of the band edges with spin–orbit coupling (methods run: r²SCAN, r²SCAN+SOC) used 13 vCPU-minutes.", "A calculation may also rest on runs that weren't added for it."]}}